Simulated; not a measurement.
{"formula": "MnSbO4", "space_group": "Pbcn", "property": "effective masses", "method": {"name": "r²SCAN+U without spin–orbit coupling or phonons, as the bare bands' conductivity masses, averaged over each edge's carriers at 300 K", "program": "The DFT code and BoltzTraP2 26.3.1", "known_error": "We have no test on magnets, whose masses depend strongly on the functional and the U."}, "notes": ["A carrier's mass is the harmonic mean over directions.", "The distance to the next band is the least at one k-point, among the states within 0.1 eV of the edge.", "A density-of-states mass is that of one band with both spins which would hold as many carriers.", "The moments are held in their order, which a real crystal may have lost at 300 K. Another order, even of nearly the same energy, can halve or double a heavy mass.", "These masses can depend strongly on the U, and with the same U two codes differed by a quarter in one of our tests. Real carriers in such a crystal may hop as small polarons, which are left out.", "The remaining notes are on the crystal's structure and ground state.", "In our tests on oxides, the gap in r²SCAN with a U missed measured ones by 0.5 eV on average, and was about as often too wide as too narrow.", "r²SCAN+U can choose the wrong magnetic order, or give one to a crystal that really has none."], "caution": "Some of these results are doubtful; see the notes after them.", "values": {"electron_mass_mₑ": 1.9, "electron_masses_by_direction_mₑ": {"along a": 1.6, "along c": 1.6, "along b": 3.0}, "electron_density_of_states_mass_mₑ": 1.3, "effective_density_of_conduction_states_at_300_K_per_cm3": 3.7e+19, "conduction_bottom_at": "Γ", "distance_to_the_next_conduction_band_of_its_spin_eV": 0.31, "distance_to_the_conduction_bottom_of_the_other_spin_eV": 1.21, "hole_mass_mₑ": 2.9, "hole_masses_by_direction_mₑ": {"along c": 1.4, "along b": 6.0, "along a": 6.9}, "hole_density_of_states_mass_mₑ": 3.8, "effective_density_of_valence_states_at_300_K_per_cm3": 1.9e+20, "valence_top_at": "Γ", "distance_to_the_next_valence_band_of_its_spin_eV": 0.0, "distance_to_the_valence_top_of_the_other_spin_eV": 1.26}, "structure": {"cell": {"a": 4.654, "b": 5.591, "c": 10.274}, "sites": [["Mn", "4a", 0, 0, 0], ["Sb", "4c", 0, 0.2957, 0.25], ["O", "8d", 0.1994, 0.2554, 0.0832], ["O", "8d", 0.2349, 0.0278, 0.3293]], "relaxed_in": "r²SCAN+U (U = 1.7 eV on Mn)", "starting_structure": "a calculated one from the Alexandria database"}, "ground_state": {"method": "r²SCAN+U", "program": "dft", "energy_above_hull_meV_per_atom": 11, "magnetic_order": "ferromagnetic", "kind_of_order_is_decided_in_this_method": false}, "notes_on_the_results": {"notes": ["The gap of these bands, 0.78 eV, is well under HSE06's, 2.18, but HSE06 can overstate the gaps of such compounds, so either may be the nearer.", "The remaining notes are on the crystal's structure and ground state.", "The crystal lies 11 meV per atom above another structure of this formula, one built by analogy with a form of CrSbO₄, in space group Cmmm.", "The magnetic order is undecided, since the lowest states are too close to rank with confidence.", "The gap depends on the order: in r²SCAN+U and on the same k-points, another state, with opposed spins and no net moment, has a gap that is 0.23 eV wider."]}, "run_times": {"this_property": ["r²SCAN+U single point with band energies, 7 runs (24 atoms, 168 k-points, spin-polarised): from 19 s (bands at 2 k-points) to 64 s (bands at 320 k-points) on 16 vCPUs (AMD EPYC), summing to 5.6 min.", "BoltzTraP2, band interpolation and Boltzmann transport (24 atoms, 6 bands, 744 irreducible k-points): 23 s on 4 vCPUs (AMD EPYC).", "Together these used 91 vCPU-minutes."]}}